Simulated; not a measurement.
{"formula": "Ti2TaP2", "space_group": "P4/mbm", "property": "relaxed structure and formation energy", "method": {"name": "r²SCAN", "program": "dft", "known_error": "On compounds other than oxides and halides in our tests, it missed measured formation enthalpies by 0.06 eV per atom and volumes by 1.6% on average. Its competing phases and elements may have used any of our builds. Put on one zero, their energies agreed within 0.13 meV per atom in nine of ten, but about one magnetic run in fifty ended in another state."}, "notes": ["A learned potential took the relaxation's first steps, and DFT finished it. No distortion of lower symmetry was looked for, except any that an order of spins or orbitals brings, so the crystal may be unstable against one.", "The values with spin–orbit coupling rest on a further run, with no atom moved. All the others leave it out.", "The hull is built from a list of measured and predicted phases of these elements, in the same method. Most of those were relaxed by a learned potential and then loosely by DFT, which in a few left the potential's cell as it was.", "In our tests the cohesive energies of 22 transition metals missed by 0.4 eV per atom on average, and a compound carries its elements' errors in proportion.", "The states at the Fermi level are averaged over about 0.1 eV.", "The formation energy is relative to ω-Ti (lower in r²SCAN than its usual form), bcc Ta and black P (measured enthalpies usually start from red P or else from white P, which lies higher).", "Our list of phases has no other structure of this formula, so none was compared."], "structure": {"cell": {"a": 6.578, "c": 3.379}, "sites": [["Ti", "4g", 0.1565, 0.6565, 0], ["Ta", "2b", 0, 0, 0.5], ["P", "4h", 0.3591, 0.8591, 0.5]], "relaxed_in": "r²SCAN", "before_relaxation": {"source": "a calculated one from the Alexandria database", "space_group": "P4/mbm", "cell": {"a": 6.611, "c": 3.37}, "sites": [["Ti", "4g", 0.1565, 0.6565, 0], ["Ta", "2b", 0, 0, 0.5], ["P", "4h", 0.3595, 0.8595, 0.5]]}}, "values": {"formation_energy_eV_per_atom": -1.078, "energy_above_hull_meV_per_atom": 72, "cohesive_energy_eV_per_atom": 5.9, "band_gap_eV": 0.0, "states_at_fermi_level_per_eV_per_atom": 0.56, "unenhanced_sommerfeld_coefficient_mJ_per_K2_per_mol_of_atoms": 1.32, "density_g_per_cm3": 7.69, "volume_Å3_per_atom": 14.62, "magnetic_order": "none", "formation_energy_with_spin_orbit_eV_per_atom": -1.079, "band_gap_with_spin_orbit_eV": 0.0, "states_at_fermi_level_with_spin_orbit_per_eV_per_atom": 0.53, "dimensions_of_bonding": 3, "is_polar": false, "nearest_neighbours_Å": {"Ti–P": 2.53, "Ta–P": 2.54}, "neighbours": {"Ti": "6 P (2 at 2.53 and 4 at 2.59 Å), 3 Ti (1 at 2.91 and 2 at 3.38 Å) and 4 Ta at 3.00 Å [distorted TiP₆ trigonal prism]", "Ta": "4 P at 2.54 Å, 8 Ti at 3.00 Å and 2 Ta at 3.38 Å", "P": "6 Ti (2 at 2.53 and 4 at 2.59 Å), 2 Ta at 2.54 Å and 1 P at 2.62 Å"}, "lowest_mixture_of_other_formulas": [{"formula": "Ti3P2", "space_group": "Pnma", "share_of_atoms": 0.667, "formation_energy_eV_per_atom": -1.274, "structure_is_by_analogy": true}, {"formula": "Ta2P", "space_group": "Pnnm", "share_of_atoms": 0.2, "formation_energy_eV_per_atom": -0.817, "structure_is_from": "the Materials Project"}, {"formula": "TaP", "space_group": "I4_1md", "share_of_atoms": 0.133, "formation_energy_eV_per_atom": -1.028, "structure_is_from": "the Materials Project"}], "energy_above_that_mixture_meV_per_atom": 72}, "notes_on_the_results": {"notes": ["Through its 6 P, Ti shares faces with 3 Ti, edges with 6 Ti and 4 Ta, and corners with 8 Ti (Ti–P–Ti 144°) and 4 Ta. Through its 4 P, Ta shares edges with 8 Ti, and corners with 8 Ti and 4 Ta (Ta–P–Ta 133°).", "No lower state came from starting with parallel or opposed spins."]}, "run_times": {"relaxation_and_ground_state": ["The learned potential PET-MAD, first guess at the structure, which DFT may not use (10 atoms): 13 s on 4 vCPUs (AMD EPYC).", "r²SCAN single point, 10 runs: from 11 s (10 atoms, 216 k-points, light settings) to 38 s (20 atoms, 108 k-points, spin-polarised, light settings) on 4 vCPUs (Intel Xeon), summing to 3.7 min.", "r²SCAN single point (20 atoms, 108 k-points, spin-polarised, light settings): 15 s on 16 vCPUs (Intel Xeon).", "r²SCAN relaxation (10 atoms, 252 k-points, 6 steps): 27 s on 4 vCPUs (Intel Xeon).", "r²SCAN single point with band energies (10 atoms, 300 k-points, bands at 168 k-points): 9 s on 16 vCPUs (Intel Xeon).", "r²SCAN single point with density of states (10 atoms, 225 k-points, 1,800-point k-mesh for the density of states): 9 s on 16 vCPUs (Intel Xeon).", "r²SCAN+SOC single point with density of states (10 atoms, 225 k-points, 1,800-point k-mesh for the density of states): 59 s on 16 vCPUs (Intel Xeon).", "Together these used 42 vCPU-minutes."]}}